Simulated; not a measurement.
{"formula": "NbVSi2As2", "space_group": "P4mm", "property": "relaxed structure and formation energy", "method": {"name": "r²SCAN", "program": "dft", "known_error": "On compounds other than oxides and halides in our tests, it missed measured formation enthalpies by 0.06 eV per atom and volumes by 1.6% on average. Its competing phases and elements may have used any of our builds. Put on one zero, their energies agreed within 0.13 meV per atom in nine of ten, but about one magnetic run in fifty ended in another state."}, "notes": ["A learned potential took the relaxation's first steps, and DFT finished it. No distortion of lower symmetry was looked for, except any that an order of spins or orbitals brings, so the crystal may be unstable against one.", "The hull is built from a list of measured and predicted phases of these elements, in the same method. Most of those were relaxed by a learned potential and then loosely by DFT, which in a few left the potential's cell as it was.", "In our tests the cohesive energies of 22 transition metals missed by 0.4 eV per atom on average, and a compound carries its elements' errors in proportion.", "The states at the Fermi level are averaged over about 0.1 eV.", "A label such as As1 counts that element's sites, in the structure's order.", "Our list of phases has no other structure of this formula, so none was compared."], "structure": {"cell": {"a": 3.449, "c": 7.687}, "sites": [["Nb", "1a", 0, 0, 0], ["V", "1b", 0.5, 0.5, 0.4927], ["Si", "2c", 0.5, 0, 0.7363], ["As", "1a", 0, 0, 0.3688], ["As", "1b", 0.5, 0.5, 0.142]], "relaxed_in": "r²SCAN", "before_relaxation": {"source": "a calculated one from the Open Quantum Materials Database", "space_group": "P4mm", "cell": {"a": 3.456, "c": 7.73}, "sites": [["Nb", "1a", 0, 0, 0], ["V", "1b", 0.5, 0.5, 0.4938], ["Si", "2c", 0.5, 0, 0.7366], ["As", "1a", 0, 0, 0.3686], ["As", "1b", 0.5, 0.5, 0.1445]]}}, "values": {"formation_energy_eV_per_atom": -0.541, "energy_above_hull_meV_per_atom": 18, "cohesive_energy_eV_per_atom": 4.9, "band_gap_eV": 0.0, "states_at_fermi_level_per_eV_per_atom": 0.19, "unenhanced_sommerfeld_coefficient_mJ_per_K2_per_mol_of_atoms": 0.46, "density_g_per_cm3": 6.36, "volume_Å3_per_atom": 15.24, "magnetic_order": "none", "dimensions_of_bonding": 3, "is_polar": true, "nearest_neighbours_Å": {"Si–Si": 2.44, "V–Si": 2.55, "V–As": 2.62, "Nb–Si": 2.66, "Nb–As": 2.67}, "neighbours": {"Nb": "4 Si at 2.66 Å, 5 As (4 at 2.67 and 1 at 2.83 Å) and 4 Nb at 3.45 Å", "V": "4 Si at 2.55 Å and 5 As (4 at 2.62 and 1 at 2.70 Å)", "Si": "4 Si at 2.44 Å, 2 V at 2.55 Å and 2 Nb at 2.66 Å", "As1": "4 V at 2.62 Å, 1 Nb at 2.83 Å and 4 As at 3.00 Å", "As2": "4 Nb at 2.67 Å, 1 V at 2.70 Å and 4 As at 3.00 Å"}, "shortest_distances_of_other_pairs_Å": {"V–V": 3.45}, "lowest_mixture_of_other_formulas": [{"formula": "NbSiAs", "space_group": "P4/nmm", "share_of_atoms": 0.5, "formation_energy_eV_per_atom": -0.644, "structure_is_from": "the Materials Project"}, {"formula": "VAs", "space_group": "Cmcm", "share_of_atoms": 0.222, "formation_energy_eV_per_atom": -0.658, "structure_is_from": "the Materials Project"}, {"formula": "VSi2", "space_group": "P6_222", "share_of_atoms": 0.167, "formation_energy_eV_per_atom": -0.464, "structure_is_from": "the Materials Project"}, {"formula": "SiAs", "space_group": "Cmc2_1", "share_of_atoms": 0.111, "formation_energy_eV_per_atom": -0.124, "structure_is_by_analogy": true}], "energy_above_that_mixture_meV_per_atom": 18}, "notes_on_the_results": {"notes": ["Through its 5 As, Nb shares edges with 4 Nb and 4 V, and corners with 4 Nb (Nb–As–Nb 132°). Through its 5 As, V shares edges with 4 Nb and 4 V, and corners with 4 V (V–As–V 137°). That count leaves out Si.", "The formation energy is relative to bcc Nb, bcc V, diamond Si and black As (not its usual form).", "No lower state came from starting with parallel or opposed spins.", "It has no gap, as the valence and conduction bands overlap, by at least 0.55 eV."]}, "run_times": {"relaxation_and_ground_state": ["The learned potential PET-OMat, first guess at the structure, which DFT may not use (6 atoms): 11 s on 4 vCPUs (AMD EPYC).", "r²SCAN single point, 12 runs: from 6 s (6 atoms, 384 k-points, light settings) to 28 s (12 atoms, 192 k-points, spin-polarised, light settings) on 4 vCPUs (AMD EPYC), summing to 2.7 min.", "r²SCAN relaxation (6 atoms, 432 k-points, 5 steps): 17 s on 4 vCPUs (AMD EPYC).", "r²SCAN single point with band energies, 3 runs (6 atoms, 486 k-points): from 9 s (bands at 40 k-points) to 19 s (bands at 234 k-points) on 4 vCPUs (AMD EPYC), summing to 38 s.", "r²SCAN single point with band energies (6 atoms, 486 k-points, bands at 680 k-points): 15 s on 16 vCPUs (AMD EPYC).", "Together these used 19 vCPU-minutes."]}}